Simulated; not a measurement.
{"formula": "Mg2Pd4Cu3", "space_group": "C2/m", "property": "relaxed structure and formation energy", "method": {"name": "r²SCAN", "program": "dft", "known_error": "On alloys and other crystals with few anions or none in our tests, it missed measured formation enthalpies by 0.05 eV per atom and volumes by 1.5% on average. Its competing phases and elements may have used any of our builds. Put on one zero, their energies agreed within 0.13 meV per atom in nine of ten, but about one magnetic run in fifty ended in another state."}, "notes": ["A learned potential took the relaxation's first steps, and DFT finished it. No distortion of lower symmetry was looked for, except any that an order of spins or orbitals brings, so the crystal may be unstable against one.", "The hull is built from a list of measured and predicted phases of these elements, in the same method. Most of those were relaxed by a learned potential and then loosely by DFT, which in a few left the potential's cell as it was.", "In our tests the cohesive energies of 22 transition metals missed by 0.4 eV per atom on average, and a compound carries its elements' errors in proportion.", "The states at the Fermi level are averaged over about 0.1 eV.", "A label such as Pd1 counts that element's sites, in the structure's order.", "The formation energy is relative to hcp Mg, fcc Pd (ferromagnetic in r²SCAN, unlike the real metal; the moments lower that metal by about 10 meV per Pd atom) and fcc Cu.", "Our list of phases has no other structure of this formula, so none was compared."], "structure": {"cell": {"a": 8.217, "b": 3.947, "c": 8.076, "beta": 104.43}, "sites": [["Mg", "4i", 0.3228, 0, 0.7772], ["Pd", "4i", 0.0175, 0, 0.339], ["Pd", "4i", 0.3394, 0, 0.1134], ["Cu", "2a", 0, 0, 0], ["Cu", "4i", 0.344, 0, 0.4483]], "relaxed_in": "r²SCAN", "before_relaxation": {"source": "a calculated one from the Alexandria database", "space_group": "C2/m", "cell": {"a": 8.31, "b": 4.004, "c": 8.183, "beta": 104.84}, "sites": [["Mg", "4i", 0.3232, 0, 0.7773], ["Pd", "4i", 0.0173, 0, 0.3388], ["Pd", "4i", 0.3389, 0, 0.1134], ["Cu", "2a", 0, 0, 0], ["Cu", "4i", 0.344, 0, 0.4481]]}}, "values": {"formation_energy_eV_per_atom": -0.366, "energy_above_hull_meV_per_atom": 58, "cohesive_energy_eV_per_atom": 3.87, "band_gap_eV": 0.0, "states_at_fermi_level_per_eV_per_atom": 0.28, "unenhanced_sommerfeld_coefficient_mJ_per_K2_per_mol_of_atoms": 0.66, "density_g_per_cm3": 8.7, "volume_Å3_per_atom": 14.09, "magnetic_order": "none", "dimensions_of_bonding": 3, "is_polar": false, "nearest_neighbours_Å": {"Cu–Cu": 2.49, "Pd–Cu": 2.61, "Mg–Pd": 2.65}, "neighbours": {"Mg": "7 Pd at 2.65 to 2.72 Å and 5 Cu (1 at 2.70, 2 at 2.80 and 2 at 2.82 Å) [cuboctahedron]", "Pd1": "6 Cu (1 at 2.61, 2 at 2.68 and 3 at 2.71 Å), 3 Mg (2 at 2.67 and 1 at 2.72 Å) and 3 Pd (1 at 2.69 and 2 at 2.83 Å) [cuboctahedron]", "Pd2": "4 Mg (2 at 2.65, 1 at 2.68 and 1 at 2.70 Å), 4 Cu (2 at 2.66, 1 at 2.70 and 1 at 2.71 Å) and 4 Pd (2 at 2.83 and 2 at 2.84 Å) [cuboctahedron]", "Cu1": "8 Pd (4 at 2.66 and 4 at 2.71 Å) and 4 Mg at 2.82 Å [cuboctahedron]", "Cu2": "3 Cu (1 at 2.49 and 2 at 2.76 Å), 6 Pd at 2.61 to 2.71 Å and 3 Mg (1 at 2.70 and 2 at 2.80 Å) [cuboctahedron]"}, "shortest_distances_of_other_pairs_Å": {"Mg–Mg": 3.95}, "lowest_mixture_of_other_formulas": [{"formula": "MgPd2Cu", "space_group": "Fm-3m", "share_of_atoms": 0.889, "formation_energy_eV_per_atom": -0.477, "structure_is_by_analogy": true}, {"formula": "Cu", "share_of_atoms": 0.111}], "energy_above_that_mixture_meV_per_atom": 58}, "notes_on_the_results": {"notes": ["No lower state came from starting with parallel spins."]}, "run_times": {"relaxation_and_ground_state": ["The learned potential PET-MAD, first guess at the structure, which DFT may not use (9 atoms): 10 s on 4 vCPUs (Intel Xeon).", "r²SCAN single point, 2 runs (9 atoms): 13 s (288 k-points, light settings) and 16 s (72 k-points, spin-polarised) on 4 vCPUs (AMD EPYC).", "r²SCAN single point, 3 runs (9 atoms): from 9 s (288 k-points, spin-polarised, light settings) to 12 s (768 k-points) on 16 vCPUs, summing to 31 s.", "r²SCAN relaxation, 2 runs (9 atoms): 13 s (300 k-points, 6 steps) and 22 s (768 k-points, 5 steps) on 16 vCPUs (AMD EPYC).", "r²SCAN single point with band energies (9 atoms, 384 k-points, bands at 548 k-points): 16 s on 16 vCPUs (AMD EPYC).", "Together these used 24 vCPU-minutes."]}}